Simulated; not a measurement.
{"title": "Nb dissolved in TaSi₂", "series": ["Guests in TaSi₂, between the sites", "Guests in TaSi₂, on the Si site", "Guests in TaSi₂, on the Ta site", "Nb in silicides, between the sites", "Nb in silicides, on a metal's site", "Nb in silicides, on a non-metal's site"], "method": "Plane-wave PAW DFT in our DFT code, in a neutral periodic cell of the ideal crystal, of fixed size, at 0 K, with no zero-point energy or spin–orbit coupling. The learned potential PET-OMat-S 1.0 proposed starting structures, and gives none of the values. r²SCAN relaxed them with quicker settings: a 2×2×2 k-mesh, a smearing of 0.2 eV, coarser grids, larger cores for a host's late metals, and plane waves that fade out around 390 eV. r²SCAN's energies are single points at those structures, on a 5×5×5 mesh (interpolated from a coarser one) with that cutoff at 390 eV and a search for lower electronic and magnetic states, and are extrapolated from a smearing of 0.1 eV to none. PBEsol, RPBE and optB86b-vdW gave single points on the coarse mesh, with spin only where r²SCAN has moments and with those structures stretched to each one's own lattice, and take r²SCAN's correction for the mesh. Tantalum has 13 valence electrons.", "definitions": "A solution energy is that of putting one guest atom in the crystal, and is positive where that costs energy. The guest comes from body-centred cubic Nb. A removed host atom goes to a reservoir at either of two limits. Each is where the host meets that pure element (body-centred cubic Ta; diamond-cubic Si) or, if that comes first, where the other element's vacancies cost nothing. Each method has its own limits, which are named as in r²SCAN. These are outer bounds, which ignore antisites, the host's other compounds and any that the guest would form. A relaxation volume is by how much the defect would swell the crystal at a fixed shape (which the bulk modulus also assumes), from the cell's pressure. The strain energy is roughly what that swelling would take off the solution energy, and hasn't been taken off. A route's highest saddle includes the making of any vacancy, and so is its activation energy in equilibrium, along its easiest direction. Routes and sites that aren't listed aren't compared, and may be lower.", "known_errors": "These solution energies haven't been checked against measurements. Interstitials' barriers in compounds haven't been checked against measurements. In compounds, activation energies were on average 51% off the measured ones, and 9 of 10 were too high. That misses our mark for the values. In tests, a final mesh 1.6 times as dense moved 9 solution energies by 0.03 eV on average (0.9% of their size, and 0.06 eV at most). Cells of twice the size moved 15 solution energies by 0.05 eV on average (1.4% of their size, and 0.19 eV at most). VASP in our DFT code's place moved 9 solution energies by 0.01 eV on average (0.3% of their size, and 0.03 eV at most).", "doubts": ["Some of these results are doubtful; see the notes after them."], "host": {"name": "TaSi₂", "structure": "CrSi₂ type", "space_group": "P6_222 (180)", "r²SCAN lattice constants, Å": [4.777, 4.777, 6.556], "r²SCAN bulk modulus, GPa": 196, "supercell": "162 sites, at least 13.11 Å from their images", "formation energy, eV per atom": {"r²SCAN": -0.46, "PBEsol": -0.58, "RPBE": -0.44, "optB86b-vdW": -0.45}, "r²SCAN mean Bader charges, e": {"Ta": 0.94, "Si": -0.47}, "r²SCAN chemical potentials, in eV from the pure elements'": {"Ta-rich": {"Ta": 0.0, "Si": -0.69}, "Si-rich": {"Ta": -1.38, "Si": 0.0}}}, "sites": {"on the Ta site": {"solution energy, eV": {"against pure Ta": {"r²SCAN": -0.24, "PBEsol": -0.24, "RPBE": -0.26, "optB86b-vdW": -0.25}, "Ta-rich": {"r²SCAN": -0.24, "PBEsol": -0.24, "RPBE": -0.26, "optB86b-vdW": -0.25}, "Si-rich": {"r²SCAN": -1.62, "PBEsol": -1.99, "RPBE": -1.59, "optB86b-vdW": -1.61}}, "agreement": "r²SCAN, PBEsol, RPBE and optB86b-vdW put its value against pure Ta from -0.26 to -0.24 eV, a spread of 8% of r²SCAN's value.", "in r²SCAN": {"guest's nearest atoms' distances, Å": {"Si": [2.6, 2.6, 2.6, 2.6, 2.72, 2.72, 2.72, 2.72, 2.83, 2.83], "Ta": [3.24, 3.24, 3.24, 3.24]}, "guest's Bader charge, e": 0.9, "guest's Bader volume, Å³": 13.5, "guest's moment, μB": 0.0, "relaxation volume, Å³": 0.4, "those distances in the perfect crystal, Å": {"Si": [2.6, 2.6, 2.6, 2.6, 2.72, 2.72, 2.72, 2.72, 2.83, 2.83], "Ta": [3.24, 3.24, 3.24, 3.24]}, "guest's distance from the site, Å": 0.0, "largest move of a host atom, Å": 0.01, "strain energy of the fixed cell, eV": 0.0, "atoms around the guest (x y z from it, Å)": "Si -1.25 -0.65 2.19; Si 1.25 0.65 2.19; Si -1.25 0.65 -2.19; Si 1.25 -0.65 -2.19; Si -2.39 1.31 0.00; Si 2.39 -1.31 0.00; Si -2.39 -1.31 0.00; Si 2.39 1.31 0.00; Si 0.00 2.83 0.00; Si 0.00 -2.83 0.00; Ta -1.20 2.07 2.19; Ta 1.20 -2.07 2.19; Ta 1.20 2.07 -2.19; Ta -1.20 -2.07 -2.19"}}, "on the Si site": {"solution energy, eV": {"against pure Si": {"r²SCAN": 2.04, "PBEsol": 2.22, "RPBE": 1.92, "optB86b-vdW": 1.96}, "Ta-rich": {"r²SCAN": 1.35, "PBEsol": 1.35, "RPBE": 1.25, "optB86b-vdW": 1.28}, "Si-rich": {"r²SCAN": 2.04, "PBEsol": 2.22, "RPBE": 1.92, "optB86b-vdW": 1.96}}, "agreement": "r²SCAN, PBEsol, RPBE and optB86b-vdW put its value against pure Si from 1.92 to 2.22 eV, a spread of 15% of r²SCAN's value.", "in r²SCAN": {"guest's nearest atoms' distances, Å": {"Si": [2.65, 2.65, 2.72, 2.73, 2.78, 3.17, 3.17, 3.22, 3.22], "Ta": [2.69, 2.69, 2.74, 2.83, 2.84]}, "guest's Bader charge, e": 0.69, "guest's Bader volume, Å³": 13.9, "guest's moment, μB": 0.0, "relaxation volume, Å³": 9.0, "those distances in the perfect crystal, Å": {"Si": [2.55, 2.55, 2.62, 2.83, 2.83, 3.15, 3.15], "Ta": [2.6, 2.6, 2.72, 2.72, 2.83]}, "guest's distance from the site, Å": 0.16, "largest move of a host atom, Å": 0.13, "strain energy of the fixed cell, eV": 0.02, "atoms around the guest (x y z from it, Å)": "Si -1.30 0.59 2.23; Si -0.14 -1.42 -2.23; Ta 1.14 -0.77 2.31; Ta -0.10 1.38 -2.31; Si 2.35 -1.38 0.03; Si -0.02 2.73 -0.03; Ta 2.37 1.37 0.00; Si -2.41 -1.39 0.00; Ta -0.08 -2.83 -0.04; Ta -2.50 1.35 0.03; Si 2.30 -0.07 -2.18; Si 1.08 2.04 2.18; Si -1.26 -2.02 2.16; Si -2.38 -0.08 -2.17"}}, "added, as an interstitial": {"solution energy, eV": {"r²SCAN": 5.35, "PBEsol": 5.39, "RPBE": 5.14, "optB86b-vdW": 5.19}, "agreement": "r²SCAN, PBEsol, RPBE and optB86b-vdW put it from 5.14 to 5.39 eV, a spread of 5% of r²SCAN's value.", "in r²SCAN": {"form": "The guest lies off the sites, 1.28 Å from the nearest. Empty or shared sites: Si (1.3 Å from the guest), Si (1.3 Å from the guest). An atom of Si (2.4 Å from the guest) lies off the sites, 2.26 Å from an atom of Si. An atom of Si (2.4 Å from the guest) lies off the sites, 2.26 Å from an atom of Si.", "guest's nearest atoms' distances, Å": {"Si": [2.36, 2.36, 2.7, 2.7, 2.72, 2.72], "Ta": [2.59, 2.59]}, "guest's Bader charge, e": 0.45, "guest's Bader volume, Å³": 14.2, "guest's moment, μB": 0.0, "relaxation volume, Å³": 23.6, "atoms around the guest (x y z from it, Å)": "Si 1.44 -0.77 1.71; Si -1.39 0.87 -1.71; Ta -1.95 1.24 1.16; Ta 2.05 -1.07 -1.16; Si 1.78 1.70 -1.12; Si 0.58 2.39 1.12; Si -1.78 -1.73 1.12; Si -0.61 -2.41 -1.11; Ta 0.67 -3.09 1.09; Ta -3.01 -0.97 -1.09; Ta -0.57 3.16 -1.09; Ta 3.02 1.09 1.09; Ta -0.54 -0.96 -3.28; Ta -0.56 -0.95 3.28", "strain energy of the fixed cell, eV": 0.15}}}, "compared": {"Ta-rich": {"lowest of these sites": {"r²SCAN": "Ta site", "PBEsol": "Ta site", "RPBE": "Ta site", "optB86b-vdW": "Ta site"}, "each route's highest saddle over the guest on its lowest site, eV": {"as an interstitial": {"r²SCAN": 6.68, "PBEsol": 6.59, "RPBE": 6.31, "optB86b-vdW": 6.38}, "by Ta vacancies": {"r²SCAN": 9.08, "PBEsol": 8.85, "RPBE": 8.27, "optB86b-vdW": 8.46}}, "lowest of these routes": {"r²SCAN": "as an interstitial", "PBEsol": "as an interstitial", "RPBE": "as an interstitial", "optB86b-vdW": "as an interstitial"}}, "Si-rich": {"lowest of these sites": {"r²SCAN": "Ta site", "PBEsol": "Ta site", "RPBE": "Ta site", "optB86b-vdW": "Ta site"}, "each route's highest saddle over the guest on its lowest site, eV": {"as an interstitial": {"r²SCAN": 8.05, "PBEsol": 8.34, "RPBE": 7.65, "optB86b-vdW": 7.74}, "by Ta vacancies": {"r²SCAN": 7.7, "PBEsol": 7.1, "RPBE": 6.94, "optB86b-vdW": 7.1}}, "lowest of these routes": {"r²SCAN": "by Ta vacancies", "PBEsol": "by Ta vacancies", "RPBE": "by Ta vacancies", "optB86b-vdW": "by Ta vacancies"}}}, "notes_on_the_results": {"doubts": ["The route by Ta vacancies has doubts, which its own record lists."]}, "run_times": ["r²SCAN relaxation of the perfect supercell, in our DFT code (162 atoms): 145 s on 16 vCPUs (AMD EPYC).", "r²SCAN single points at the full cutoff, on the fine mesh with a search for lower electronic states, and on the coarse mesh, in our DFT code, 8 runs (162 to 163 atoms): 375 to 1,133 s each on 32 vCPUs (AMD EPYC, Intel Xeon).", "single points in PBEsol, RPBE, optB86b-vdW, in our DFT code, 4 runs (162 to 163 atoms): 196 to 1,611 s each on 8 vCPUs (AMD EPYC, Intel Xeon).", "relaxations of a reference crystal or molecule in each functional, in our DFT code, 8 runs (1 to 9 atoms): 5 to 43 s each on 8 vCPUs (AMD EPYC).", "a search for single sites' forms with the learned potential PET-OMat-S 1.0, which only proposes structures, 2 runs (162 atoms): 46 to 53 s each on 4 vCPUs (Intel Xeon).", "r²SCAN relaxations of one site, in our DFT code, 2 runs (162 atoms): 327 to 475 s each on 8 vCPUs (AMD EPYC, Intel Xeon).", "a search for forms and paths with the learned potential PET-OMat-S 1.0, which only proposes structures (163 atoms): 811 s on 8 vCPUs (Intel Xeon).", "a stretch of the search for the lowest path, which is many r²SCAN relaxations and elastic bands, in our DFT code, 4 runs (163 atoms): 747 to 3,287 s each on 16 vCPUs (AMD EPYC, Intel Xeon)."]}